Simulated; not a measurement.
{"formula": "AgTaTe4", "space_group": "P-1", "property": "orbital make-up of the electronic states", "method": {"name": "r²SCAN+rVV10, with Löwdin's projections of the states", "program": "our DFT code", "known_error": "In our tests on 61 crystals, our DFT code and VASP agreed within 0.05 eV on a centre and 1 point on a share nine times in ten, but another choice of orbitals often changes a share by 10 to 60% of itself, and typically moves a centre by 0.1 eV, or by 0.3 for an early metal's d and 0.7 for a metal's p."}, "notes": ["Our DFT code projects the states on free atoms' orbitals, made orthogonal by Löwdin's method, and our own script averages over energy, so counts and shares are approximate.", "A shell's centre is the mean energy of the middle 80% of its filled states, over all its element's atoms, and its marks are the means around their 10% and 90% points. Its count includes its share of the bonds, so a formally empty shell has one too.", "Energies are from the Fermi level, and states are counted down to −12 eV, or −17 for Ta 5d, Te 5s and Te 5p. A shell may have gaps between its marks, so its centre is a mean and needn't be a level. Weight in a distant band can pull a mark far out, and the centre too.", "Densities of states are of both spins, and are converged to about 5%, except beside narrow peaks and in dips. Those at the Fermi level are averaged over about 0.1 eV, so beside a steep edge they take in its tail.", "The rest of the states lies in shells that aren't named, such as most elements' outer s, or in no orbital, as between the atoms. Most metals' empty p shells aren't projected on, so their neighbours' counts and shares take in part of that weight.", "These states are calculated without spin–orbit coupling, which would split Ta 5d and Te 5p.", "The remaining notes are on the crystal's structure and ground state.", "r²SCAN+rVV10 puts Cu's and Ag's filled d levels too high, so such a compound's gap is typically 0.6 to 1.1 eV too narrow, and can close."], "structure": {"cell": {"a": 6.616, "b": 6.635, "c": 7.874, "alpha": 107.45, "beta": 104.59, "gamma": 90.51}, "sites": [["Ag", "2i", 0.2113, 0.3824, 0.0413], ["Ta", "2i", 0.2491, 0.0031, 0.4985], ["Te", "2i", 0.0418, 0.3799, 0.6422], ["Te", "2i", 0.0917, 0.9775, 0.7991], ["Te", "2i", 0.4032, 0.7937, 0.1861], ["Te", "2i", 0.4622, 0.283, 0.368]], "relaxed_in": "r²SCAN+rVV10", "starting_structure": "a calculated one from the Alexandria database"}, "values": {"filled_shells": {"Ag 4d": {"electrons_per_atom": 9.8, "centre_eV": -4.5, "lower_mark_eV": -5.4, "upper_mark_eV": -3.3}, "Ta 5d": {"electrons_per_atom": 4.1, "centre_eV": -2.88, "lower_mark_eV": null, "upper_mark_eV": -1.0}, "Te 5s": {"electrons_per_atom": 1.9, "centre_eV": -11.51, "lower_mark_eV": -13.0, "upper_mark_eV": -6.9}, "Te 5p": {"electrons_per_atom": 4.2, "centre_eV": -3.25, "lower_mark_eV": -6.0, "upper_mark_eV": -0.9}}, "states_at_the_fermi_level_per_eV_per_atom": 0.2, "mean_states_per_eV_per_atom_in_ranges_from_the_fermi_level": {"−1.5 to 0 eV": 0.56, "−0.3 to 0 eV": 0.34, "0 to 0.3 eV": 0.28, "0 to 1.5 eV": 0.37}, "shares_at_the_fermi_level_percent": {"Te 5p": 72, "Ta 5d": 14, "Ag 4d": 5, "Te 5s": 3, "the rest": 6}, "states_at_the_fermi_level_per_eV_per_atom_of_its_element": {"Ag 4d": 0.054, "Ta 5d": 0.16, "Te 5s": 0.009, "Te 5p": 0.21}}, "ground_state": {"method": "r²SCAN+rVV10", "program": "our DFT code", "energy_above_hull_meV_per_atom": 40, "magnetic_order": "none"}, "notes_on_the_results": {"notes": ["Part of Ta 5d lies far down, among the s bands, which pull its lower mark down to −8.1 eV, so that isn't given as a value.", "Within 1.5 eV of the Fermi level the density of states, per eV and atom and averaged over about 0.1 eV, is highest (0.91) at −1.10 eV. Within 1.5 eV of the Fermi level it is lowest (0.17) at +0.65 eV."]}, "run_times": {"this_property": ["Our DFT code, r²SCAN+rVV10 single point with density of states (12 atoms, 180 k-points, 1,089-point k-mesh for the density of states): 1.9 min on 16 vCPUs (Intel Xeon)."]}}